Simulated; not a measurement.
{"formula": "Nb12Sn3Ge", "space_group": "Pmmm", "property": "Bader charges", "method": {"name": "r²SCAN, with Bader's analysis of the density", "program": "our DFT code", "known_error": "In our tests on over 100 crystals, our DFT code's and VASP's mean charges of an element differed by 0.01 e in the median, and by about 0.3 e at most, in perchlorates, where our DFT code's match a calculation with all the electrons."}, "notes": ["Sites are numbered by element in the order of the structure's list, and are given only where an element's atoms differ by 0.05 e or more.", "A Bader charge is not an oxidation state: in a salt it's usually smaller, and in an alloy it also counts how the atoms share the space.", "Our own script averages the atoms' charges, and gives any maximum of the density on a bond between two like atoms of a non-metal or metalloid to those atoms.", "Electrons between the atoms, as in an electride, count as an atom's unless the density has a maximum there.", "The values leave out spin–orbit coupling."], "structure": {"cell": {"a": 5.258, "b": 5.263, "c": 10.551}, "sites": [["Nb", "2i", 0.2457, 0, 0], ["Nb", "2j", 0.2592, 0, 0.5], ["Nb", "2r", 0, 0.5, 0.1263], ["Nb", "2r", 0, 0.5, 0.3795], ["Nb", "4v", 0.5, 0.2558, 0.2583], ["Sn", "1f", 0.5, 0.5, 0], ["Sn", "2q", 0, 0, 0.2505], ["Ge", "1h", 0.5, 0.5, 0.5]], "relaxed_in": "r²SCAN", "starting_structure": "a calculated one from the Alexandria database"}, "values": {"mean_charges_e": {"Nb": 0.34, "Sn": -0.99, "Ge": -1.12}, "charges_of_unlike_sites_e": {"Nb1": 0.32, "Nb2": 0.35, "Nb3": 0.37, "Nb4": 0.33, "Nb5": 0.34}, "mean_basin_volumes_Å3": {"Nb": 17.2, "Sn": 22.2, "Ge": 19.4}}, "ground_state": {"method": "r²SCAN", "program": "our DFT code", "energy_above_hull_meV_per_atom": 18, "magnetic_order": "none"}, "run_times": {"this_property": ["Our DFT code, r²SCAN single point with Bader charges (16 atoms, 294 k-points): 22 s on 16 vCPUs (AMD EPYC)."]}}